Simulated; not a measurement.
{"formula": "KCuNiF6", "space_group": "Imma", "property": "magnetic ordering temperature, exchange couplings and magnons", "method": {"name": "r²SCAN+U (U = 3 eV on Cu and 2.4 eV on Ni) fit to collinear orders' energies, with a classical Monte Carlo", "program": "The DFT code and UppASD 6.0.2", "known_error": "On oxides and fluorides with a U it was mostly too low, and came within a quarter of the measured ordering temperature for 7 of 9 in our first test but only 1 of 11 in a second, where it gave 0.1 to 2 times the measured one, and it was far too high for a ferromagnetic iodide."}, "notes": ["The couplings are from the energies of collinear orders, with the relaxed crystal held. 25 runs were made, in cells of up to 36 atoms. The k-meshes have 32 to 72 points.", "The Curie–Weiss temperature is much rougher than an ordering temperature, and can have the wrong sign where couplings compete.", "With the same couplings, quantum spins S would have mean-field and Curie–Weiss temperatures (S + 1)/S times as large as these classical ones.", "With a U the couplings and magnons may still be too strong. Classical spins order too low, which can hide that in the temperature.", "The remaining notes are on the crystal's structure and ground state.", "In our tests on five chlorides and bromides, the gap in r²SCAN with a U was up to 1.5 eV too narrow. We have tested no fluoride, whose gap may be several eV too narrow.", "r²SCAN+U can choose the wrong magnetic order, or give one to a crystal that really has none.", "Where Cu is beyond divalent, the gap and the moments can be false: r²SCAN with a U gave both to LaCuO₃, whose films are paramagnetic metals (Wang et al., arXiv:2504.07369, 2025)."], "caution": "Some of these results are doubtful; see the notes after them.", "values": {"curie_temperature_K": null}, "structure": {"cell": {"a": 7.074, "b": 7.103, "c": 10.139}, "sites": [["K", "4e", 0, 0.25, 0.6063], ["Cu", "4a", 0, 0, 0], ["Ni", "4c", 0.25, 0.25, 0.25], ["F", "4e", 0, 0.25, 0.3306], ["F", "4e", 0, 0.25, 0.9323], ["F", "16j", 0.1933, 0.0474, 0.1235]], "relaxed_in": "r²SCAN+U (U = 3 eV on Cu and 2.4 eV on Ni)", "starting_structure": "a calculated one from the Alexandria database"}, "ground_state": {"method": "r²SCAN+U", "program": "dft", "energy_above_hull_meV_per_atom": 20, "magnetic_order": "ferrimagnetic"}, "notes_on_the_results": {"notes": ["Without a U, this fit gave KCuF₃ five times its measured temperature, so with spins on Cu none of the figures below is given as a value.", "They are fitted to E = −Σ J e·e over pairs of unit vectors, so a positive J favours parallel spins. There are 15 couplings, out to 7.1 Å, which take in those of longer bonds. Of the couplings, 12 are too small to tell from none, and taken as none. The fit misses the energies by 1.1 meV per spin, where those energies span 83 meV per spin. With only 7 of the couplings it misses by 1.2, so the others may be standing in for something else, and the results are rough. The spins are Cu 1.9 and Ni 1.9 μB, by the orders' net moments.", "The chief couplings in meV, each with the first atom's number of such neighbours and how their spins lie: Cu–Cu −19.6 (2 at 3.55 Å, parallel); Cu–Ni −20.5 (4 at 3.56 Å, opposed); Ni–Ni +2.2 (2 at 7.10 Å, parallel).", "All of one atom's couplings add up to: Cu +42.8, Ni +86.4 meV. In such a sum each counts as positive where it favours this order. In the model, parallel spins lie 82 meV per spin above this order, with the structure held.", "In the model this order is stable against every small turn, so no spiral, canting or other order lies lower.", "In a classical Monte Carlo (UppASD) it orders at 141 K, against 261 K in mean field. The Curie–Weiss temperature is −385 K for these classical spins.", "Magnons, by UppASD's linear spin-wave theory without anisotropy: their band is 96 meV wide, and a softer mode lies below the long waves, so no speed is given for them."]}, "run_times": {"this_property": ["r²SCAN+U single point, 2 runs (18 atoms, 72 k-points, spin-polarised): 31 to 36 s each on 4 vCPUs (Intel Xeon).", "r²SCAN+U single point, 23 runs (spin-polarised): from 11 s (18 atoms, 72 k-points) to 56 s (36 atoms, 32 k-points) on 16 vCPUs (Intel Xeon), summing to 13 min.", "UppASD, classical Heisenberg Monte Carlo temperature scan with the model's ground state and spin waves (4 spins and 12 couplings per cell, supercells of some thousands of spins): 17 s on 16 vCPUs (AMD EPYC).", "Together these used 3.7 vCPU-hours."]}}